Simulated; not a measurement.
{"formula": "TmAcWO6", "space_group": "P312", "property": "point defect", "of": {"defect": "O vacancy"}, "method": {"name": "HSE06 supercell at one k-point, with the atoms held where r²SCAN left them after a search in PBEsol, and corrected for its size", "program": "VASP 6.6.1, with our DFT code for the band gap and the permittivities, and pydefect 0.10.1 for the correction", "known_error": "Seven anion vacancies' levels were 0.5 eV from measured ones on average."}, "notes": ["Charges from +2 to 0 were calculated, in a supercell of 54 atoms whose images lie 9.5 Å apart. There, at one mean-value k-point, away from Γ, VASP relaxed six defect structures with PBEsol, and then, with r²SCAN, the best at each charge that the defect held. A relaxation stops, often at its first step in the second functional, once it is predicted to gain under 4 meV more in the first or 8 meV in the second, and that gain is counted. One that runs out of steps may have up to 50 meV left. The size correction (after Kumagai and Oba) uses a static permittivity of 22 to 23 by axis.", "The remaining notes are on the crystal's structure and ground state.", "Tm is calculated as trivalent, with its 4f electrons held in the core, so their moment and levels are left out. Its PAW file is pslibrary's, regenerated with an added f projector that was set by agreement with VASP.", "Tm's empty 4f level may really lie below the conduction band, and narrow the gap.", "The gap in r²SCAN is usually too narrow, unless a real 4f level lies inside it.", "With spin–orbit coupling a gap in r²SCAN is usually too narrow, so it needn't be nearer the real one than the gap without.", "The ground state's values with spin–orbit coupling are our DFT code's without it, plus the changes that VASP finds in r²SCAN, since our DFT code can't add it with our PAW files that hold 4f electrons in the core."], "caution": "Some of these results are doubtful; see the notes after them.", "structure": {"cell": {"a": 5.498, "c": 5.224}, "sites": [["Tm", "1a", 0, 0, 0], ["Ac", "1d", "1/3", "2/3", 0.5], ["W", "1e", "2/3", "1/3", 0], ["O", "6l", 0.3692, 0.0546, 0.7906]], "relaxed_in": "r²SCAN", "starting_structure": "a calculated one from the Alexandria database"}, "values": {"host_band_gap_eV": 4.68, "stable_charges": [2, 1, 0], "further_charges_may_be_stable": true, "transition_levels": [{"charges": "+2/+1", "above_valence_band_eV": 3.59, "below_conduction_band_eV": 1.09}, {"charges": "+1/0", "above_valence_band_eV": 3.82, "below_conduction_band_eV": 0.86}]}, "ground_state": {"method": "r²SCAN", "program": "our DFT code", "energy_above_hull_meV_per_atom": 65, "magnetic_order_without_4f_moments": "none"}, "notes_on_the_results": {"notes": ["VASP then ran HSE06 on three of the defect's structures and on the perfect cell, with the atoms held. Those are the states that were stable in r²SCAN or might become so, and the hybrid hasn't tested any other charge. The valence-band top is the perfect cell's highest level, moved by r²SCAN's step from its k-point to the true top, and the gap of 4.7 eV is HSE06's by our DFT code. These values leave out spin–orbit coupling, which narrows the ground state's gap by 0.13 eV. The 4f electrons of Tm are held in the core, so any band edge, level or trapping that they would bring is left out.", "As the Fermi level rises through the gap, the defect's charge goes from +2 to +1, then 0. (+2/+1) lies 3.59 eV above the valence-band top and 1.09 eV below the conduction-band bottom. (+1/0) lies 3.82 eV above the valence-band top and 0.86 eV below the conduction-band bottom. No negative state was found to be stable in the gap.", "Counting from the valence-band top, the study from r²SCAN's energies, in the same gap, has (+2/+1) at 3.48 eV; (+1/0) at 3.78 eV.", "At a charge of +2, its nearest W (at first 1.93 Å away) moves about 0.4 Å outwards, and its nearest Tm (at first 2.19 Å away) moves about 0.25 Å outwards. At a charge of +1, with one unpaired electron and 56% of the atoms' spin on one W, its nearest W (at first 1.93 Å away) moves about 0.2 Å outwards, and its nearest Tm (at first 2.19 Å away) moves about 0.05 Å outwards. At a charge of 0, its nearest W (at first 1.93 Å away) moves about 0.1 Å outwards, and its nearest Tm (at first 2.19 Å away) moves about 0.05 Å inwards.", "No run was made at a negative charge, since the search stops where PBEsol shows no level of the defect's own for more electrons, so such a state isn't ruled out.", "The charge +1 is stable by only 0.11 eV, which is within this method's error, so it may not be stable at all. In such a compound of W, HSE06's gap may be too wide as well as too narrow, and the levels' depths err with it.", "The remaining notes are on the crystal's structure and ground state.", "The ground state's band edges weren't searched for again with spin–orbit coupling, so its gap with that may be too wide."]}, "run_times": {"this_property": ["Our DFT code, r²SCAN single point (9 atoms, 81 k-points): 8 s on 4 vCPUs (Intel Xeon).", "Our DFT code, HSE06 single point with band energies (9 atoms, 4×4×4 k-mesh, bands at 1 k-point): 1.9 min on 16 vCPUs (Intel Xeon).", "Our DFT code, r²SCAN single point with band energies (9 atoms, 150 k-points, bands at 4 k-points): 15 s on 4 vCPUs (Intel Xeon).", "Our DFT code, r²SCAN DFPT Γ-point phonons, permittivity and Born charges with their ground state (9 atoms, 81 k-points, 160-point k-mesh for the field's response in a reduced basis, 432-point k-mesh for the sum of the electric susceptibility): 3.6 min on 16 vCPUs (Intel Xeon).", "pydefect, finite-size charge corrections, 8 runs: 1 to 2 s each on 4 vCPUs, summing to 15 s.", "Its runs, timed or not, include those on the perfect crystal, and the semilocal search for the defect's structures."]}}